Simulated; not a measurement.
{"formula": "TiIrPt2", "space_group": "P4/mmm", "property": "optical response and colour of a metal", "method": {"name": "r²SCAN", "program": "dft", "known_error": "In our tests on 21 metals, its reflectance near 633 nm missed the measured one by 4 percentage points in the median, but by 19 to 28 in copper, TiN and AuAl₂, and in an earlier test by 38 in VN."}, "notes": ["The spectrum is that of independent particles, without local fields or spin–orbit coupling. The free electrons' damping isn't calculated, but taken as 0.1 eV. The transitions between bands are smeared by 0.1 eV, and their lifetimes, which would smooth peaks and dips, are left out.", "A reflectance is a flat surface's at normal incidence, and the colour is that of its mirror reflection in daylight. They and ε are means over polarisations. The film is free-standing and has that mean ε, and the sunlight is AM1.5G. The sphere is far smaller than the wavelength, and a value for a range is a mean over photon energy.", "The lowest plasmon is taken as the first energy at which ε₁ rises through zero with an ε₂ under 2, or under 5 if that zero is sharp."], "values": {"unscreened_plasma_energy_of_free_electrons_eV": 4.61, "least_unscreened_plasma_energy_over_polarisations_eV": 4.37, "polarisation_of_plasmon_and_onset": "along c", "lowest_plasmon_eV": null, "interband_onset_eV": null, "reflectance_percent": {"450 nm": 66, "550 nm": 63, "633 nm": 63, "650 nm": 62}, "permittivity_at_633_nm": {"ε1": 21, "ε2": 46}, "interband_ε2": {"0.5 eV": 9.8, "0.75 eV": 26, "1 eV": 40, "1.25 eV": 36, "1.5 eV": 26, "2 eV": 46, "3 eV": 34, "5 eV": 7.2}, "colour_CIELAB": {"L*": 84, "a*": 1, "b*": -3, "C*": 3}, "sunlight_absorbed_by_an_opaque_piece_percent": 38, "daylight_through_a_10_nm_film_percent": 8, "width_of_hyperbolic_range_eV": 0.0, "absorption_of_a_small_sphere_in_water_um2_per_um3": {"400 to 700 nm": 5.9, "700 to 1350 nm": 2.7}, "mean_interband_ε2_from_800_to_2500_nm": 30}, "structure": {"cell": {"a": 3.86, "c": 3.954}, "sites": [["Ti", "1a", 0, 0, 0], ["Ir", "1c", 0.5, 0.5, 0], ["Pt", "2e", 0, 0.5, 0.5]], "relaxed_in": "r²SCAN", "starting_structure": "a calculated one from the Alexandria database"}, "ground_state": {"method": "r²SCAN", "program": "dft", "energy_above_hull_meV_per_atom": 18, "magnetic_order": "none"}, "notes_on_the_results": {"notes": ["The free electrons' plasma energy is 4.61 eV (4.4 across c and 5.1 along c). The plasmon is given for light polarised along c, where the crystal conducts best. That polarisation's ε₁ first rises through zero at 0.61 eV, but with an ε₂ of 28 that is too damped to count as a plasmon. That polarisation has no plasmon up to 24 eV.", "Up to 8 eV, the mean ε₂ of the transitions between bands has local peaks of 42 at 1.1 eV and 47 at 2.1 eV. For light polarised along c, the ε₂ of the transitions between bands is already over 1 at 0.3 eV, the lowest energy that is looked at, so no onset is given.", "At 633 nm, depending on the polarisation, it reflects 64% across c and 60% along c, a contrast of 3 points by the unrounded values.", "Between 0.5 and 5 eV, a small sphere of it in water absorbs with its most prominent peak at 1.40 eV, where its cross-section for each volume is 3.6 μm² per μm³ and ε is 2.4 + 26i for the polarisation that absorbs most. By 5 eV that cross-section has risen further, to 63. The sphere's plasmon needs ε₁ near −3.5 and a small ε₂.", "From 2.51 eV to 2.82 eV, ε₁ is negative for one polarisation and positive for another, and that is the widest of several such stretches. But to count as hyperbolic it has to be larger in size than ε₂ in both, and no such range is 0.05 eV wide. Within that stretch it comes nearest at 2.64 eV, where ε is −6.0 + 47i across c and 4.2 + 33i along c."]}, "run_times": {"this_property": ["r²SCAN single point with independent-particle optics (4 atoms, 972 k-points, 486-point k-mesh for the optics, 72 bands, k·p interpolation between the k-points): 39 s on 4 vCPUs (AMD EPYC)."]}}